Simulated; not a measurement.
{"formula": "C2H5CuO4P", "space_group": "P2_1/c", "property": "band gap and magnetic moments under pressure", "method": {"name": "r²SCAN+rVV10, from cells of slightly less and more volume with the shape and atoms relaxed, at 0 K", "program": "dft", "known_error": "In our tests of r²SCAN on nine mostly stiff crystals without moments, the gap's dE/d ln V was on average 1.0 eV from the measured one and its dE/dP 7 meV per GPa, though a soft crystal's error per GPa can be many times that, and those tests say nothing of a magnet's slopes."}, "notes": ["Its molecules, chains or layers are only weakly bound to one another, so the modulus, and any slope per GPa, is rough.", "The remaining notes are on the crystal's structure and ground state.", "r²SCAN binds monovalent Cu in oxides too weakly against divalent Cu and the metal, by about 0.1 eV for each Cu atom in our test against measurement. So it makes Cu₂O unstable against CuO and Cu, though the real one is stable.", "Without a U, the gap in r²SCAN+rVV10 of a compound with moments on an open d shell can be several times too narrow.", "r²SCAN+rVV10 can choose the wrong magnetic order, or give one to a crystal that really has none."], "caution": "Some of these results are doubtful; see the notes after them.", "structure": {"cell": {"a": 9.681, "b": 7.545, "c": 7.178, "beta": 95.34}, "sites": [["Cu", "4e", 0.0453, 0.1882, 0.0658], ["H", "4e", 0.1902, 0.562, 0.6501], ["H", "4e", 0.2015, 0.072, 0.3183], ["H", "4e", 0.3537, 0.677, 0.3721], ["H", "4e", 0.4155, 0.1453, 0.6305], ["H", "4e", 0.4588, 0.521, 0.7066], ["C", "4e", 0.3343, 0.5703, 0.271], ["C", "4e", 0.4359, 0.0376, 0.7296], ["P", "4e", 0.1603, 0.5491, 0.1686], ["O", "4e", 0.0651, 0.5064, 0.3223], ["O", "4e", 0.1252, 0.7268, 0.0713], ["O", "4e", 0.1551, 0.1043, 0.5272], ["O", "4e", 0.2118, 0.0626, 0.1819]], "relaxed_in": "r²SCAN+rVV10", "starting_structure": "a measured one from the Crystallography Open Database"}, "values": {"gap_slope_with_pressure_meV_per_GPa": -36.2, "gap_slope_with_log_volume_eV": 0.78, "least_direct_gap_slope_with_log_volume_eV": 0.38, "log_moment_slope_with_log_volume": 0.02, "hydrostatic_bulk_modulus_GPa": 21.4}, "ground_state": {"method": "r²SCAN+rVV10", "program": "dft", "energy_above_hull_meV_per_atom": 179, "band_gap_eV": 1.86, "magnetic_order": "antiferromagnetic", "kind_of_order_is_decided_in_this_method": false}, "notes_on_the_results": {"notes": ["With 2% less and more volume (steps of 0.02 in ln V), and the shape and atoms relaxed, in the same magnetic order, the pressure changes by +0.48 and −0.38 GPa, which is a bulk modulus of 21.4 GPa. Each 1% of volume changes a by 0.55%, b by 0.15% and c by 0.35%, and the angles too.", "The r²SCAN+rVV10 gap changes by −16 meV when squeezed and by +15 meV when stretched, so dE/d ln V is 0.78 eV and dE/dP is −36.2 meV per GPa.", "The least direct gap changes by −8 meV when squeezed and by +7 meV when stretched, so its dE/d ln V is 0.38 eV and its dE/dP is −17.9 meV per GPa.", "The integral of the spin density's size, which is 0.08 μB per atom, changes by −0.04% when squeezed and by +0.02% when stretched, so d ln m/d ln V is 0.02.", "A slope of under 1 eV in the volume is within the method's error, so even its sign is unsure.", "The remaining notes are on the crystal's structure and ground state.", "The magnetic order is undecided, since the lowest states are too close to rank with confidence.", "The gap depends on the order: in r²SCAN+rVV10 and on the same k-points, another state, with a net moment of 0.5 μB per formula unit, has a gap that is 0.05 eV narrower."]}, "run_times": {"this_property": ["r²SCAN+rVV10 relaxation in a fixed cell, 9 runs (52 atoms, 72 k-points, spin-polarised): from 58 s (4 steps) to 6.0 min (8 steps) on 16 vCPUs, summing to 24 min.", "r²SCAN+rVV10 single point with band energies, 3 runs (52 atoms, 72 k-points, bands at 60 k-points, spin-polarised): 46 to 88 s each on 16 vCPUs, summing to 3.5 min.", "Together these used 7.4 vCPU-hours."]}}